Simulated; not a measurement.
{"formula": "Ta4MoSe9S", "space_group": "R3m", "property": "electric field gradients and quadrupole couplings", "method": {"name": "r²SCAN+rVV10", "program": "dft", "known_error": "In our tests on 74 crystals, none a known magnet or with a U, 83 quadrupole couplings lay typically 10% from the measured ones, but small ones can be far off, and in four salts with nearly degenerate d orbitals Fe's Mössbauer splittings were mostly 1.6 to 3 times too large."}, "notes": ["The gradients are for atoms at rest. Vzz is the tensor's principal value of largest size. A coupling is the size of eQVzz/h, for the isotope's tabulated quadrupole moment Q (Stone, IAEA, INDC(NDS)-0833, 2021). A site's number counts its element's sites in the structure's order.", "Spin–orbit coupling is left out, which can move the gradients at and beside Ta. In our tests it moved some heavy elements' by next to nothing, and Bi's in Bi₂Se₃ by over half.", "The gradients are those of the magnetic state, whose order, uneven filling of the orbitals or slight distortion can give a site a gradient or an asymmetry that the structure's symmetry forbids. Where it makes a site's atoms differ, the largest is given. An NQR line leaves out the hyperfine field of that order, which would split it.", "The remaining notes are on the crystal's structure and ground state.", "The magnetic orders were compared without spin–orbit coupling, which is strong on Ta, and can change which is lowest."], "caution": "The crystal's structure or ground state is in some doubt; see the notes after the results.", "structure": {"cell": {"a": 3.414, "c": 96.698}, "sites": [["Ta", "3a", 0, 0, 0], ["Ta", "3a", 0, 0, 0.2002], ["Ta", "3a", 0, 0, 0.4007], ["Ta", "3a", 0, 0, 0.7989], ["Mo", "3a", 0, 0, 0.6], ["Se", "3a", 0, 0, 0.1498], ["Se", "3a", 0, 0, 0.316], ["Se", "3a", 0, 0, 0.3507], ["Se", "3a", 0, 0, 0.5162], ["Se", "3a", 0, 0, 0.5509], ["Se", "3a", 0, 0, 0.7167], ["Se", "3a", 0, 0, 0.7514], ["Se", "3a", 0, 0, 0.9166], ["Se", "3a", 0, 0, 0.9501], ["S", "3a", 0, 0, 0.1167]], "relaxed_in": "r²SCAN+rVV10", "starting_structure": "a calculated one, made by putting other elements into a structure from the Materials Project or the Crystallography Open Database and relaxing it with the learned potential PET-OMat"}, "values": {"sites": {"Ta1": {"Vzz_1e21_V_per_m2": -17.2, "asymmetry": 0.0, "isotope": "181Ta", "quadrupole_coupling_size_MHz": 1317, "highest_NQR_line_MHz": 282}, "Ta2": {"Vzz_1e21_V_per_m2": -17.2, "asymmetry": 0.0, "isotope": "181Ta", "quadrupole_coupling_size_MHz": 1319, "highest_NQR_line_MHz": 283}, "Ta3": {"Vzz_1e21_V_per_m2": -17.8, "asymmetry": 0.0, "isotope": "181Ta", "quadrupole_coupling_size_MHz": 1365, "highest_NQR_line_MHz": 292}, "Ta4": {"Vzz_1e21_V_per_m2": -15.5, "asymmetry": 0.0, "isotope": "181Ta", "quadrupole_coupling_size_MHz": 1185, "highest_NQR_line_MHz": 254}, "Mo": {"Vzz_1e21_V_per_m2": -8.29, "asymmetry": 0.0, "isotope": "95Mo", "quadrupole_coupling_size_MHz": 4.41, "highest_NQR_line_MHz": 1.32}, "Se1": {"Vzz_1e21_V_per_m2": -7.78, "asymmetry": 0.0}, "Se2": {"Vzz_1e21_V_per_m2": -4.69, "asymmetry": 0.0}, "Se3": {"Vzz_1e21_V_per_m2": -5.29, "asymmetry": 0.0}, "Se4": {"Vzz_1e21_V_per_m2": -5.26, "asymmetry": 0.0}, "Se5": {"Vzz_1e21_V_per_m2": -4.95, "asymmetry": 0.0}, "Se6": {"Vzz_1e21_V_per_m2": -4.85, "asymmetry": 0.0}, "Se7": {"Vzz_1e21_V_per_m2": -5.44, "asymmetry": 0.0}, "Se8": {"Vzz_1e21_V_per_m2": -10.5, "asymmetry": 0.0}, "Se9": {"Vzz_1e21_V_per_m2": -11.0, "asymmetry": 0.0}, "S": {"Vzz_1e21_V_per_m2": -2.98, "asymmetry": 0.0, "Vzz_axis": "along c", "isotope": "33S", "quadrupole_coupling_size_MHz": 5.0, "highest_NQR_line_MHz": 2.5}}}, "ground_state": {"method": "r²SCAN+rVV10", "program": "dft", "energy_above_hull_meV_per_atom": 12, "magnetic_order": "ferromagnetic", "kind_of_order_is_decided_in_this_method": false}, "notes_on_the_results": {"notes": ["By Löwdin's projections, S's p orbital along the axis of Vzz holds 1.55 electrons, and the two across it 1.47 each on average. These counts move charge from anions to cations, so they compare only between sites with like neighbours, and to about 0.03 electron. In our tests an imbalance of under 0.2 electron followed the gradient poorly.", "At Ta1, Ta2, Ta3, Ta4, Mo, Se1, Se2, Se3, Se4, Se5, Se6, Se7, Se8 and Se9, a coarser mesh of k-points may change the gradient by up to a quarter, or by 0.04 × 10²¹ V/m² where it is small.", "The remaining notes are on the crystal's structure and ground state.", "The magnetic order is undecided, since the lowest states are too close to rank with confidence. DFT often gives a metal weak moments that the real one lacks, so this one's may not be real."]}, "run_times": {"this_property": ["r²SCAN+rVV10 single point with electric field gradients, 2 runs (15 atoms, spin-polarised): 2.6 min (784 k-points) and 3.2 min (361 k-points) on 16 vCPUs (AMD EPYC).", "r²SCAN+rVV10 single point (15 atoms, 512 k-points, spin-polarised): 3.1 min on 16 vCPUs (AMD EPYC).", "Together these used 2.4 vCPU-hours."]}}